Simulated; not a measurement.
{"material": "amorphous Ta₀.₈Mg₀.₂O₁.₃₄N₀.₅₇ on GaN", "family": "amorphous insulators on GaN and silicon carbide", "design": {"channel": "GaN", "host": "Ta", "guest": "Mg", "share": 0.2, "nitrogen": 0.3}, "what": "one cell of amorphous Ta₀.₈Mg₀.₂O₁.₃₄N₀.₅₇", "formula": "Mg7Ta28N20O47", "method": "Quenched from the melt with the learned potential PET-MAD, which also gave the vibrations, and relaxed with its cell in r²SCAN (our DFT code). The gap with vibrations is from one snapshot, so its difference from the gap at rest is noisy. A gap is at Γ. It passes over one filled level for every 20 anions, and up to as many empty ones that are spread over fewer than ten atoms. The optical permittivity is from r²SCAN in VASP.", "check_against_measurements": {"summary": "Barriers for holes were compared with 18 photoemission values from three groups, mostly of simple oxides on GaN. A change of insulator within one group's values was 0.63 eV off, against 1.03 eV for predicting no change, but among the metal oxides alone it was hardly better than predicting no change. Barriers for electrons failed the same check (1.6 eV off, no better than no change), and oxynitrides, the interface's own dipole and the other properties are unchecked.", "properties": {"barrier for holes": {"bar": "missed, with an error in a change of 0.63 eV, where 0.5 was allowed and predicting no change gives 1.03", "least_change_taken_as_resolved": "0.65 eV"}}, "failed": {"barrier for electrons": "an error in a change of 1.63 eV, against a bar of 0.50 and 1.60 for predicting no change"}}, "known_limit": "Against 12 measured cases on GaN and SiC, ten of this method's conduction edges were within about 0.8 eV, as often high as low. MgO's was about 3 eV too low, and that of an oxide of Al and Ti 1.5 eV too high. So a change in the barrier for electrons between insulators was no better than predicting none.", "caveats": ["By our own rule, a cell is partly crystallised if its cations' strongest Bragg peak is over half a perfect crystal's. Glassy ones have 0.15 to 0.4 of it, and some lie between.", "The hybrid's gaps of these glasses can miss those of real films by about 2 eV either way. Silica's is 9.9 eV against a measured 8.9 (Afanas'ev and Stesmans, 2000), and MgO's barriers on GaN are 2.3 eV for holes and 0.1 for electrons, against a measured 1.2 and 2.8 (Supardan and colleagues, 2019)."], "quench_ps": 14.1, "partly_crystallised": false, "density_g_cm3": 7.547, "optical_permittivity_zz": 4.783, "gap_ev": {"r2scan": 2.714, "hse06": 3.476, "dielectric_dependent_pbe0": 3.912, "dielectric_dependent_pbe0_with_vibrations": 3.519}, "cations": {"Mg": {"anions_around": 5.0, "median_bond_angstrom": 2.077}, "Ta": {"anions_around": 5.714, "median_bond_angstrom": 2.009}}, "largest_force_left_ev_angstrom": 0.044, "structure_from_learned_potential": {"lattice_angstrom": [[11.188, 0.0, 0.0], [0.0, 11.188, 0.0], [0.0, 0.0, 11.188]], "sites_fractional": [["Mg", 0.8354, 0.757, 0.5017], ["O", 0.7143, 0.3733, 0.0649], ["Ta", 0.1099, 0.6277, 0.4783], ["O", 0.053, 0.0277, 0.5963], ["Ta", 0.0775, 0.98, 0.4078], ["O", 0.0561, 0.1519, 0.0998], ["N", 0.6914, 0.6393, 0.4417], ["Ta", 0.0451, 0.1581, 0.7044], ["O", 0.2024, 0.3733, 0.9748], ["O", 0.8219, 0.1534, 0.1637], ["N", 0.1722, 0.1562, 0.8142], ["Ta", 0.4704, 0.6585, 0.4744], ["N", 0.4914, 0.5758, 0.3231], ["N", 0.3251, 0.2556, 0.5355], ["O", 0.307, 0.6776, 0.4901], ["Ta", 0.8459, 0.3694, 0.6907], ["Ta", 0.6413, 0.7158, 0.2768], ["Ta", 0.638, 0.8324, 0.6773], ["Mg", 0.0486, 0.8739, 0.6918], ["Mg", 0.4438, 0.1354, 0.2035], ["N", 0.5471, 0.2714, 0.6776], ["O", 0.7573, 0.5791, 0.2292], ["O", 0.0364, 0.7913, 0.8535], ["O", 0.2029, 0.948, 0.9657], ["Ta", 0.2113, 0.7533, 0.9004], ["O", 0.2946, 0.0999, 0.1386], ["N", 0.4478, 0.0398, 0.358], ["O", 0.7026, 0.8837, 0.5249], ["O", 0.2937, 0.3798, 0.3324], ["Mg", 0.8196, 0.98, 0.1707], ["N", 0.4437, 0.0681, 0.8878], ["Ta", 0.6274, 0.3637, 0.9196], ["Ta", 0.4576, 0.4085, 0.3147], ["Mg", 0.0636, 0.2728, 0.9598], ["O", 0.7878, 0.7339, 0.6814], ["O", 0.9676, 0.8627, 0.4448], ["O", 0.1708, 0.476, 0.5186], ["Ta", 0.9529, 0.2363, 0.2262], ["Ta", 0.5973, 0.0224, 0.968], ["N", 0.1844, 0.7285, 0.0657], ["Ta", 0.1602, 0.0171, 0.1158], ["O", 0.4637, 0.3601, 0.9297], ["N", 0.7775, 0.187, 0.6473], ["Ta", 0.7964, 0.1178, 0.8026], ["O", 0.9007, 0.528, 0.7152], ["O", 0.3301, 0.41, 0.7397], ["N", 0.6627, 0.1917, 0.8867], ["O", 0.1893, 0.1359, 0.4086], ["Ta", 0.2879, 0.0287, 0.8225], ["Ta", 0.3145, 0.4593, 0.9007], ["O", 0.2388, 0.9358, 0.4866], ["O", 0.8617, 0.5299, 0.9476], ["N", 0.1346, 0.9165, 0.2536], ["O", 0.5114, 0.3024, 0.198], ["O", 0.9727, 0.0946, 0.3296], ["Ta", 0.4328, 0.3713, 0.6092], ["O", 0.0567, 0.3202, 0.3359], ["O", 0.2168, 0.5963, 0.8455], ["N", 0.9386, 0.5929, 0.4503], ["Ta", 0.8608, 0.4874, 0.1086], ["Ta", 0.522, 0.6915, 0.9623], ["N", 0.9624, 0.8771, 0.0922], ["N", 0.5695, 0.0729, 0.5503], ["O", 0.5688, 0.6961, 0.1257], ["O", 0.4849, 0.7957, 0.6118], ["O", 0.1366, 0.6795, 0.3224], ["O", 0.4865, 0.5358, 0.5899], ["O", 0.633, 0.5529, 0.9373], ["Ta", 0.6068, 0.9705, 0.3946], ["O", 0.8003, 0.7446, 0.9247], ["Ta", 0.9059, 0.8706, 0.9349], ["Mg", 0.679, 0.2424, 0.1904], ["O", 0.787, 0.3829, 0.5211], ["Ta", 0.5244, 0.105, 0.7206], ["N", 0.9269, 0.2504, 0.8143], ["Ta", 0.8013, 0.515, 0.3995], ["O", 0.8315, 0.3714, 0.2713], ["O", 0.7823, 0.999, 0.9699], ["O", 0.4033, 0.5726, 0.9961], ["Ta", 0.0706, 0.7506, 0.1793], ["O", 0.6074, 0.7041, 0.798], ["O", 0.2239, 0.8769, 0.7544], ["Ta", 0.1794, 0.317, 0.4532], ["O", 0.3814, 0.7744, 0.8936], ["O", 0.0594, 0.2809, 0.5932], ["O", 0.9694, 0.6098, 0.1514], ["N", 0.7092, 0.876, 0.2732], ["O", 0.9365, 0.9994, 0.797], ["N", 0.6531, 0.9794, 0.7685], ["N", 0.5424, 0.3439, 0.4479], ["Mg", 0.2929, 0.8151, 0.6034], ["O", 0.5888, 0.0879, 0.1201], ["N", 0.7114, 0.4264, 0.7738], ["Ta", 0.6555, 0.2215, 0.5142], ["O", 0.9709, 0.3582, 0.0912], ["O", 0.6872, 0.1373, 0.3655], ["N", 0.3654, 0.0453, 0.665], ["Ta", 0.3404, 0.0787, 0.4865], ["O", 0.1101, 0.7366, 0.6018], ["O", 0.5214, 0.8065, 0.3805], ["Ta", 0.7688, 0.6036, 0.8164], ["O", 0.5699, 0.8628, 0.9857]]}, "structure_after_r2scan": {"lattice_angstrom": [[11.011, 0.092, -0.016], [0.092, 10.981, -0.152], [-0.016, -0.152, 11.411]], "sites_fractional": [["Mg", 0.8576, 0.764, 0.4926], ["O", 0.7163, 0.3684, 0.051], ["Ta", 0.1065, 0.6253, 0.4744], ["O", 0.0577, 0.0154, 0.5899], ["Ta", 0.1051, 0.9673, 0.396], ["O", 0.0426, 0.1514, 0.0712], ["N", 0.6834, 0.6383, 0.4396], ["Ta", 0.0485, 0.1441, 0.7025], ["O", 0.1967, 0.3851, 0.9723], ["O", 0.8218, 0.1399, 0.1926], ["N", 0.1764, 0.1492, 0.811], ["Ta", 0.4635, 0.6585, 0.481], ["N", 0.4725, 0.5743, 0.3294], ["N", 0.3143, 0.2509, 0.5443], ["O", 0.2969, 0.6813, 0.514], ["Ta", 0.8586, 0.37, 0.6817], ["Ta", 0.6255, 0.7142, 0.2773], ["Ta", 0.6528, 0.8296, 0.6745], ["Mg", 0.0419, 0.8672, 0.7004], ["Mg", 0.4364, 0.1364, 0.2011], ["N", 0.5442, 0.2781, 0.6833], ["O", 0.742, 0.5787, 0.2262], ["O", 0.0355, 0.791, 0.8613], ["O", 0.1953, 0.9494, 0.973], ["Ta", 0.2123, 0.7521, 0.9057], ["O", 0.2764, 0.1112, 0.1483], ["N", 0.4496, 0.0466, 0.354], ["O", 0.7122, 0.8852, 0.5263], ["O", 0.2771, 0.3676, 0.34], ["Mg", 0.8629, 0.9644, 0.2453], ["N", 0.4468, 0.0719, 0.8923], ["Ta", 0.6286, 0.3738, 0.9075], ["Ta", 0.442, 0.4035, 0.3208], ["Mg", 0.0637, 0.2759, 0.9502], ["O", 0.8053, 0.7367, 0.6869], ["O", 0.9525, 0.886, 0.3884], ["O", 0.1612, 0.4712, 0.528], ["Ta", 0.9575, 0.2346, 0.2102], ["Ta", 0.6064, 0.0342, 0.9712], ["N", 0.1865, 0.7055, 0.062], ["Ta", 0.1472, 0.0162, 0.1266], ["O", 0.4624, 0.3727, 0.9214], ["N", 0.7739, 0.1864, 0.6475], ["Ta", 0.8022, 0.1234, 0.8016], ["O", 0.915, 0.5272, 0.7172], ["O", 0.3166, 0.4048, 0.7369], ["N", 0.6563, 0.1938, 0.8786], ["O", 0.1886, 0.1263, 0.4185], ["Ta", 0.2921, 0.0166, 0.8314], ["Ta", 0.3072, 0.4659, 0.8924], ["O", 0.258, 0.9267, 0.4841], ["O", 0.8686, 0.5344, 0.9496], ["N", 0.1716, 0.8936, 0.253], ["O", 0.507, 0.3082, 0.2002], ["O", 0.027, 0.0734, 0.2707], ["Ta", 0.4264, 0.3732, 0.612], ["O", 0.0363, 0.3006, 0.347], ["O", 0.2134, 0.603, 0.8247], ["N", 0.9385, 0.5824, 0.4334], ["Ta", 0.8546, 0.4928, 0.1079], ["Ta", 0.525, 0.7044, 0.9614], ["N", 0.9725, 0.8775, 0.1062], ["N", 0.5503, 0.0752, 0.5527], ["O", 0.5488, 0.7026, 0.1267], ["O", 0.4959, 0.791, 0.6121], ["O", 0.1442, 0.6595, 0.3212], ["O", 0.4841, 0.537, 0.5946], ["O", 0.6376, 0.5606, 0.9427], ["Ta", 0.6048, 0.9689, 0.3976], ["O", 0.8043, 0.7541, 0.9339], ["Ta", 0.912, 0.8774, 0.9504], ["Mg", 0.6807, 0.2515, 0.1809], ["O", 0.7832, 0.3811, 0.5182], ["Ta", 0.5253, 0.1057, 0.7289], ["N", 0.929, 0.2536, 0.8095], ["Ta", 0.7931, 0.5095, 0.3942], ["O", 0.822, 0.3716, 0.2588], ["O", 0.7924, 0.0152, 0.9584], ["O", 0.3963, 0.591, 0.9744], ["Ta", 0.083, 0.7423, 0.1819], ["O", 0.6166, 0.7068, 0.7986], ["O", 0.2151, 0.8673, 0.755], ["Ta", 0.165, 0.3089, 0.4613], ["O", 0.3819, 0.8017, 0.8952], ["O", 0.0391, 0.2787, 0.5969], ["O", 0.9624, 0.6128, 0.1599], ["N", 0.7014, 0.8711, 0.2773], ["O", 0.9447, 0.0033, 0.7908], ["N", 0.6566, 0.9808, 0.7633], ["N", 0.5297, 0.3375, 0.4501], ["Mg", 0.3168, 0.8346, 0.619], ["O", 0.5881, 0.1, 0.1191], ["N", 0.72, 0.4343, 0.7697], ["Ta", 0.6528, 0.2223, 0.5207], ["O", 0.9716, 0.3624, 0.0917], ["O", 0.6994, 0.1252, 0.3868], ["N", 0.3685, 0.0275, 0.6748], ["Ta", 0.3554, 0.077, 0.4967], ["O", 0.0524, 0.7557, 0.5684], ["O", 0.5106, 0.8075, 0.3875], ["Ta", 0.7799, 0.6065, 0.8189], ["O", 0.5842, 0.8705, 0.9859]]}, "run_times": ["r²SCAN and HSE06 on the channel's crystal in our DFT code (4 atoms): 11 s on 16 vCPUs (Intel Xeon).", "melt, quench and vibrations of the glass with PET-MAD, 6 runs (102 atoms): 1,471 to 2,422 s each on 4 vCPUs (AMD EPYC, Intel Xeon).", "r²SCAN relaxation of the glass in our DFT code, 6 runs (102 atoms): 153 to 672 s each on 16 vCPUs (AMD EPYC, Intel Xeon).", "levels of the glass in our DFT code, once with HSE06 and twice with dielectric-dependent PBE0, 6 runs (102 atoms): 241 to 508 s each on 16 vCPUs (AMD EPYC, Intel Xeon).", "melt and quench of the insulator on the channel with PET-MAD, 10 runs (286 atoms): 893 to 1,789 s each on 16 vCPUs (AMD EPYC, Intel Xeon).", "r²SCAN relaxation of the stack in our DFT code, 10 runs (376 atoms): 402 to 567 s each on 16 vCPUs (AMD EPYC, Intel Xeon)."]}